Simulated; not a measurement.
{"step": "CH3* → CH2* + H*", "face": "θ-CuAl₂(001)", "about": "Part of a network of reactions for the thermal atomic layer deposition of CuAl2 on itself. The slab was cut from the crystal at rev-vdW-DF2's lattice (a = 6.044, c = 4.870 Å), and is 7.1 Å thick, with its lowest 55% of atoms held and Al outermost. In rev-vdW-DF2 it had the lowest surface energy of 29 endings of 9 low-index faces that aren't polar, each in its smallest cell, at chemical potentials midway between those of the film's equilibria with its two neighbouring solids. In rev-vdW-DF2's tests of this slab with Cl, CO and an adatom, a finer k-mesh than the energies' moved an energy of adsorption by up to 0.07 eV (5.8%), a wider cell (where the site was the same) by 0.02 eV (1.8%), and more held layers by 0.10 eV (8.0%), where the percentages are of those energies' mean size. The film is taken to be this form of the crystal, though it may grow in another, or be amorphous.", "method": "Plane-wave PAW DFT in our DFT code. rev-vdW-DF2 made the structures and vibrations, from starts that learned potentials proposed, and r²SCAN+rVV10, optB88-vdW and RPBE are single points on those structures. optB88-vdW is close kin to rev-vdW-DF2, so their agreement shows little, and RPBE has no dispersion, so it binds large fragments too weakly. A star marks what is adsorbed. Each fragment is alone in its cell on a clean face, where a film that grows is crowded and rough. Energies are electronic, with no zero-point energy unless they say so. The slab is Al64Cu24, with its lowest 48 atoms held, in a cell of 1.46 nm² by 22.5 Å, with a dipole correction. Its k-mesh is 3×3 for structures and 3×3 for energies, which are extrapolated from a Gaussian smearing of 0.2 eV. Each energy had a search for lower electronic states. rev-vdW-DF2's also tested for a magnet, and the other methods have spin only where it found one. Wavenumbers are with the slab held still, so by the reduced mass the stretch of a bond to one of its atoms is too low, by up to about half where that atom is much the lighter. Reactants and products are each at their lowest found, and apart, from runs that aren't among those timed here. Atoms count as bonded within 1.22 times the sum of their covalent radii plus 0.1 Å, and hollows of different stacking aren't told apart.", "search": "The learned potential PET-MAD began 18 scans and 40 guesses with the bonds half made, and refined the lowest, which it also tried at 24 other places. Another learned potential climbed from 32 copies of the lowest tops. DFT tried 2 of the lowest paths, and a lower one may exist. Moves between sites and conformers are taken to be faster than the step. One calculator jumped between all these structures, which is the likely cause of any warning on its trajectory's energy.", "known_errors": ["Against 15 barriers of small molecules on Ru, Rh, Ir and NiAl, derived from measurements (three are those of functionals that match molecular beams, one of them RPBE), the mean absolute error was 0.41 eV (46% of the mean size) in rev-vdW-DF2, 0.50 (55%) in r²SCAN+rVV10, 0.35 (39%) in optB88-vdW and 0.16 (18%) in RPBE. On average rev-vdW-DF2 put the 7 from the gas 0.56 eV (77%) too low, the 5 splittings on the surface 0.29 eV (31%) too low and the 3 recombinations 0.28 eV (22%) too high. In rev-vdW-DF2, 29 differences between them of over 0.2 eV (0.87 on average) were 58% off, and 86% had the right sign. So rev-vdW-DF2 missed our pass mark (0.2 eV and 25%, with differences under 50% off and 85% right in sign). RPBE met it. Trends between faces are barely tested. No measured case had a halogen, a precursor or a large ligand, or was on Mo or a silicide.", "A random 162 steps were searched again on PET-MAD alone, about three times as hard and from another seed. In rev-vdW-DF2 its top was over 0.1 eV lower (about 14% of a typical barrier) in 24, and that much higher in 11. Only 10 of the lower ones were converged saddles that lead to the products, and those were at most 0.5 eV lower.", "As a test of the program alone, VASP made r²SCAN+rVV10 single points on the same structures for 1099 steps of smaller fragments without spin. Its barriers differed from our DFT code's by a mean 0.004 eV (0.6% of their mean size), and by at most 0.03."], "outcome": "The top is a saddle that was converged on DFT's forces, with a negative curvature along its mode. DFT relaxations from its two sides gave the structures before and after it. Those could stop at 0.05 eV/Å, so either may be a shelf and no true minimum.", "top_above_the_reactants_eV": {"rev-vdW-DF2": 1.47, "r²SCAN+rVV10": 1.42, "optB88-vdW": 1.52, "RPBE": 1.64, "range": "0.22 eV, 15% of their mean size (0.10 eV without RPBE)"}, "reaction_energy_eV": {"rev-vdW-DF2": -0.02, "r²SCAN+rVV10": -0.15, "optB88-vdW": -0.06, "RPBE": 0.11, "range": "0.26 eV, of values near zero (0.13 eV without RPBE)", "signs": "differ, but only by RPBE's"}, "rates": {"about": "By transition-state theory, at kT/h over the highest in free energy of the top and the two sides, with no tunnelling, diffusion or count of equivalent paths. Where two fragments meet, a constant is per site, and is to be multiplied by both coverages. The adsorbate's atoms vibrate harmonically on a rigid slab, with imaginary modes and those under 50 cm⁻¹ raised to that, which understates the entropy of what is loosely bound.", "°C": [200, 300, 400], "forward": {"rev-vdW-DF2_zero_point_change_to_the_top_eV": -0.16, "rev-vdW-DF2_prefactor_over_the_top_at_300_°C_per_s": "7.1e+11", "log10_rate_constant_per_s": {"rev-vdW-DF2": [-2.2, 0.3, 2.0], "r²SCAN+rVV10": [-1.6, 0.7, 2.4], "optB88-vdW": [-2.7, -0.1, 1.7], "RPBE": [-4.0, -1.2, 0.8], "range": [2.4, 1.9, 1.6], "range_without_RPBE": [1.1, 0.8, 0.7]}}, "backward": {"rev-vdW-DF2_zero_point_change_to_the_top_eV": -0.03, "rev-vdW-DF2_prefactor_over_the_top_at_300_°C_per_s": "1.1e+13", "log10_rate_constant_per_s": {"rev-vdW-DF2": [-2.6, 0.2, 2.1], "r²SCAN+rVV10": [-3.3, -0.4, 1.6], "optB88-vdW": [-3.5, -0.5, 1.5], "RPBE": [-2.9, -0.1, 1.9], "range": [0.9, 0.7, 0.6], "range_without_RPBE": [0.9, 0.7, 0.6]}}}, "in_rev-vdW-DF2": {"apart": {"CH3*": "C to 1 Al", "CH2*": "C to 2 Al", "H*": "H to 1 Al"}, "along_the_path": {"before": {"eV_against_the_top_on_the_structures_mesh": -1.1, "parting_C1–H2_Å": 1.12, "bonded": "C to 2 Al"}, "top": {"eV_against_the_top_on_the_structures_mesh": 0.0, "parting_C1–H2_Å": 1.74, "bonded": "C to 2 Al; H to 1 Al"}, "after": {"eV_against_the_top_on_the_structures_mesh": -1.15, "parting_C1–H2_Å": 3.15, "bonded": "C to 2 Al; H to 2 Al"}}, "at_the_top": {"bonds_to_the_slab_Å": {"C1–Al(s)": [2.03, 2.1], "H2–Al(s)": [1.69]}, "own_bonds_Å": {"C1–H3": 1.1, "C1–H4": 1.1}, "bader_charge_e": -1.42, "bader_charges_e": {"C1": -1.09, "H2": -0.39, "H3": 0.03, "H4": 0.03}, "work_function_eV": {"clean": 4.06, "with_it": 4.04}, "largest_move_of_a_slab_atom_Å": 0.28, "wavenumbers_cm-1": "1087i 162 295 337 456 553 857 884 1301 1476 2949 3024", "structure_Å": "C1 0.00 0.00 1.54; H2 -1.21 1.21 1.81; H3 0.70 0.58 2.16; H4 -0.58 -0.70 2.16; Al(s) 0.98 -0.98 0.05; Al(s) -1.10 1.10 0.13"}}, "run_times": ["a search for a fragment's poses with the learned potential PET-MAD (92 atoms): 115 s on 16 vCPUs (AMD EPYC).", "a search for a step's saddles with the learned potential PET-MAD (92 atoms): 1,002 s on 16 vCPUs (AMD EPYC).", "rev-vdW-DF2 search for a saddle and its ends in our DFT code, with the learned potential PET-MAD choosing the steps (92 atoms): 941 s on 16 vCPUs (AMD EPYC).", "rev-vdW-DF2 relaxation of a slab in our DFT code (88 atoms): 45 s on 16 vCPUs (AMD EPYC).", "rev-vdW-DF2 single point on a slab in our DFT code, with a search for lower electronic states, 3 runs (88 to 92 atoms): 23 to 231 s each on 16 vCPUs (AMD EPYC).", "r²SCAN+rVV10 single point on a slab in our DFT code, with a search for lower electronic states, 2 runs (88 to 92 atoms): 96 to 166 s each on 16 vCPUs (AMD EPYC).", "optB88-vdW single point on a slab in our DFT code, with a search for lower electronic states, 2 runs (88 to 92 atoms): 29 to 50 s each on 16 vCPUs (AMD EPYC).", "RPBE single point on a slab in our DFT code, with a search for lower electronic states, 2 runs (88 to 92 atoms): 28 to 41 s each on 16 vCPUs (AMD EPYC).", "searches for saddles and their ends with a learned potential, and not DFT (92 atoms): 21 s on one shared H100.", "rev-vdW-DF2 force constants of an adsorbate by finite differences in our DFT code (92 atoms): 689 s on 16 vCPUs (AMD EPYC)."]}